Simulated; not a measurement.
{"formula": "RbFePuSe3", "space_group": "P2_1/m", "property": "orbital make-up of the electronic states", "method": {"name": "r²SCAN+rVV10, with Löwdin's projections of the states", "program": "our DFT code", "known_error": "In our tests on 61 crystals, our DFT code and VASP agreed within 0.05 eV on a centre and 1 point on a share nine times in ten, but another choice of orbitals often changes a share by 10 to 60% of itself, and typically moves a centre by 0.1 eV, or by 0.3 for an early metal's d and 0.7 for a metal's p."}, "notes": ["Our DFT code projects the states on free atoms' orbitals, made orthogonal by Löwdin's method, and our own script averages over energy, so counts and shares are approximate.", "A shell's centre is the mean energy of the middle 80% of its filled states, over all its element's atoms, and its marks are the means around their 10% and 90% points. Its count includes its share of the bonds, so a formally empty shell has one too.", "Energies are from the valence-band top, and states are counted down to −12 eV, or −17 for Rb 4p, Pu 6d and Se 4p. A shell may have gaps between its marks, so its centre is a mean and needn't be a level. Weight in a distant band can pull a mark far out, and the centre too.", "In reality the 5f states of Pu are much changed by spin–orbit coupling and by correlation, which are left out, so their figures are only a rough guide.", "The shares of the highest filled and the lowest empty state are means over any states that are degenerate with them. Those within 0.3 eV can differ, since a flatter band nearby can outweigh that state.", "The rest of the states lies in shells that aren't named, such as most elements' outer s, or in no orbital, as between the atoms. Most metals' empty p shells aren't projected on, so their neighbours' counts and shares take in part of that weight.", "The d shell of Pu is wide enough to take in part of the neighbours' states, so its weight in the filled states can be too high.", "These states are calculated without spin–orbit coupling, which would split Rb 4p and Se 4p.", "The remaining notes are on the crystal's structure and ground state.", "A partly filled 5f shell has several states in r²SCAN, and a calculation can end in one that is up to 0.1 eV per atom above the lowest, with another gap and another ranking of the magnetic orders.", "r²SCAN puts the filled 5f levels of plutonium too high and the empty ones too low, so the real gap may be much wider than r²SCAN's.", "r²SCAN+rVV10 can choose the wrong magnetic order, or give one to a crystal that really has none.", "r²SCAN puts the magnetic metals Cr, Fe and Co too low in energy beside many of their compounds, so this crystal's energy above the hull may be too high."], "caution": "The crystal's structure or ground state is in some doubt; see the notes after the results.", "values": {"filled_shells": {"Rb 4p": {"electrons_per_atom": 6.0, "centre_eV": -11.34, "lower_mark_eV": -11.6, "upper_mark_eV": -11.2}, "Fe 3d": {"electrons_per_atom": 6.4, "centre_eV": -3.38, "lower_mark_eV": -5.0, "upper_mark_eV": -0.8}, "Pu 6d": {"electrons_per_atom": 2.1, "centre_eV": null, "lower_mark_eV": null, "upper_mark_eV": -1.8}, "Pu 5f": {"electrons_per_atom": 5.3, "centre_eV": -0.8, "lower_mark_eV": -2.1, "upper_mark_eV": -0.2}, "Se 4p": {"electrons_per_atom": 4.7, "centre_eV": -2.78, "lower_mark_eV": -4.5, "upper_mark_eV": -1.4}}, "shares_within_0.3_eV_of_the_valence_band_top_percent": {"Pu 5f": 79, "Fe 3d": 14, "Se 4p": 5, "Pu 6d": 1, "the rest": 1}, "shares_within_0.3_eV_of_the_conduction_band_bottom_percent": {"Fe 3d": 52, "Pu 5f": 31, "Se 4p": 7, "Pu 6d": 4, "the rest": 5}, "shares_of_the_highest_filled_state_percent": {"Fe 3d": 65, "Pu 5f": 17, "Se 4p": 13, "Pu 6d": 2, "the rest": 4}, "shares_of_the_lowest_empty_state_percent": {"Fe 3d": 72, "Se 4p": 8, "Pu 6d": 7, "Pu 5f": 4, "the rest": 8}}, "structure": {"cell": {"a": 9.486, "b": 4.118, "c": 9.656, "beta": 107.77}, "sites": [["Rb", "2e", 0.197, 0.25, 0.2263], ["Fe", "2e", 0.0684, 0.25, 0.5837], ["Pu", "2e", 0.6669, 0.25, 0.156], ["Se", "2e", 0.1164, 0.25, 0.8451], ["Se", "2e", 0.5446, 0.25, 0.8424], ["Se", "2e", 0.7997, 0.25, 0.4756]], "relaxed_in": "r²SCAN+rVV10", "starting_structure": "a calculated one from the Alexandria database"}, "ground_state": {"method": "r²SCAN+rVV10", "program": "our DFT code", "energy_above_hull_meV_per_atom": 41, "magnetic_order": "antiferromagnetic"}, "notes_on_the_results": {"notes": ["Part of Pu 6d lies far down, among the s bands, which pull its lower mark down to −12.8 eV, and can pull its centre too, which comes out at −4.55 eV, so neither is given as a value.", "The highest energy at which Rb 4p holds most of the states is −11.10 eV, and the next band begins 5.60 eV above that.", "The remaining notes are on the crystal's structure and ground state.", "The ground state's moments on plutonium are the spins alone, without the orbital moments that spin–orbit coupling brings. The real moments on plutonium, and their order, may be quite different, or they may vanish.", "The ground state's band edges weren't searched for again with spin–orbit coupling, so its gap with that may be too wide."]}, "run_times": {"this_property": ["Our DFT code, r²SCAN+rVV10 single point with density of states (24 atoms, 84 k-points, 252-point k-mesh for the density of states, spin-polarised): 8.7 min on 16 vCPUs (Intel Xeon)."]}}